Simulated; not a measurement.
{"material": "amorphous Al₀.₇La₀.₃O₁.₅ on GaN", "family": "amorphous insulators on GaN and silicon carbide", "design": {"channel": "GaN", "host": "Al", "guest": "La", "share": 0.3, "nitrogen": 0}, "what": "one periodic stack of amorphous Al₀.₇La₀.₃O₁.₅ and GaN(0001), with two interfaces", "formula": "Al32Ga120La14H18N120O78", "method": "Quenched from the melt with the learned potential PET-MAD, and partly relaxed in r²SCAN with the channel's inner planes held. The barriers use this stack's line-up, HSE06 edges for the channel, and dielectric-dependent PBE0 edges for the vibrating glass. The channel is two mirrored halves, whose backs are capped with hydrogen and face each other across a gap.", "check_against_measurements": {"summary": "Barriers for holes were compared with 18 photoemission values from three groups, mostly of simple oxides on GaN. A change of insulator within one group's values was 0.63 eV off, against 1.03 eV for predicting no change, but among the metal oxides alone it was hardly better than predicting no change. Barriers for electrons failed the same check (1.6 eV off, no better than no change), and oxynitrides, the interface's own dipole and the other properties are unchecked.", "properties": {"barrier for holes": {"bar": "missed, with an error in a change of 0.63 eV, where 0.5 was allowed and predicting no change gives 1.03", "least_change_taken_as_resolved": "0.65 eV"}}, "failed": {"barrier for electrons": "an error in a change of 1.63 eV, against a bar of 0.50 and 1.60 for predicting no change"}}, "known_limit": "Against 12 measured cases on GaN and SiC, ten of this method's conduction edges were within about 0.8 eV, as often high as low. MgO's was about 3 eV too low, and that of an oxide of Al and Ti 1.5 eV too high. So a change in the barrier for electrons between insulators was no better than predicting none.", "caveats": ["By our own rule, a cell is partly crystallised if its cations' strongest Bragg peak is over half a perfect crystal's. Glassy ones have 0.15 to 0.4 of it, and some lie between.", "The hybrid's gaps of these glasses can miss those of real films by about 2 eV either way. Silica's is 9.9 eV against a measured 8.9 (Afanas'ev and Stesmans, 2000), and MgO's barriers on GaN are 2.3 eV for holes and 0.1 for electrons, against a measured 1.2 and 2.8 (Supardan and colleagues, 2019)."], "against_photoemission": "This very pair wasn't compared. In the check's Al₂O₃ on GaN, the insulator's conduction edge over the channel's valence edge is 0.13 eV above the median of 3 series of measurements (whose values span 0.8 eV), and the barrier for holes is within 0.1 eV of the median of 2 series of measurements (whose values span 0.8 eV). This design may miss by another amount.", "quench_ps": 13.8, "partly_crystallised": false, "strongest_bragg_peak_of_the_cations": 0.172, "barriers_ev": {"electrons": 2.559, "holes": 0.772}, "r2scan_gap_at_one_k_point_ev": 1.552, "largest_force_left_ev_angstrom": 0.111, "structure_from_learned_potential": {"lattice_angstrom": [[9.567, 5.524, 0.0], [-9.567, 5.524, 0.0], [0.0, 0.0, 46.204]], "sites_fractional": [["Ga", 0.0036, 0.5069, 0.6066], ["Ga", 0.1674, 0.8352, 0.6045], ["Ga", 0.0006, 0.0027, 0.6061], ["Ga", 0.1693, 0.3373, 0.6034], ["Ga", 0.3398, 0.6728, 0.6082], ["Ga", 0.3337, 0.1642, 0.6045], ["Ga", 0.4993, 0.4983, 0.6091], ["Ga", 0.6647, 0.8336, 0.6091], ["Ga", 0.5055, 0.0026, 0.6093], ["Ga", 0.6688, 0.3384, 0.6088], ["Ga", 0.8338, 0.674, 0.6082], ["Ga", 0.8343, 0.171, 0.6055], ["N", 0.1702, 0.6695, 0.5931], ["N", 0.3378, 0.9995, 0.5933], ["N", 0.1665, 0.1679, 0.5919], ["N", 0.337, 0.5056, 0.5934], ["N", 0.5037, 0.8377, 0.5937], ["N", 0.5016, 0.3331, 0.5934], ["N", 0.6634, 0.6661, 0.5941], ["N", 0.8333, 0.0022, 0.594], ["N", 0.6682, 0.1718, 0.5933], ["N", 0.836, 0.5062, 0.5947], ["N", 0.0011, 0.8364, 0.5925], ["N", 0.0019, 0.3391, 0.5927], ["Ga", 0.1676, 0.6666, 0.5508], ["Ga", 0.335, 0.9999, 0.5508], ["Ga", 0.1662, 0.1662, 0.55], ["Ga", 0.3353, 0.5021, 0.551], ["Ga", 0.501, 0.8343, 0.5516], ["Ga", 0.5011, 0.3342, 0.5512], ["Ga", 0.6658, 0.6665, 0.5518], ["Ga", 0.8326, 0.9995, 0.5512], ["Ga", 0.666, 0.1673, 0.5513], ["Ga", 0.8332, 0.5008, 0.5516], ["Ga", 0.9995, 0.8331, 0.5506], ["Ga", 0.9998, 0.3341, 0.5504], ["N", 0.0, 0.5, 0.5372], ["N", 0.1667, 0.8333, 0.5372], ["N", 0.0, 0.0, 0.5372], ["N", 0.1667, 0.3333, 0.5372], ["N", 0.3333, 0.6667, 0.5372], ["N", 0.3333, 0.1667, 0.5372], ["N", 0.5, 0.5, 0.5372], ["N", 0.6667, 0.8333, 0.5372], ["N", 0.5, 0.0, 0.5372], ["N", 0.6667, 0.3333, 0.5372], ["N", 0.8333, 0.6667, 0.5372], ["N", 0.8333, 0.1667, 0.5372], ["Ga", 0.0, 0.5, 0.4948], ["Ga", 0.1667, 0.8333, 0.4948], ["Ga", 0.0, 0.0, 0.4948], ["Ga", 0.1667, 0.3333, 0.4948], ["Ga", 0.3333, 0.6667, 0.4948], ["Ga", 0.3333, 0.1667, 0.4948], ["Ga", 0.5, 0.5, 0.4948], ["Ga", 0.6667, 0.8333, 0.4948], ["Ga", 0.5, 0.0, 0.4948], ["Ga", 0.6667, 0.3333, 0.4948], ["Ga", 0.8333, 0.6667, 0.4948], ["Ga", 0.8333, 0.1667, 0.4948], ["N", 0.1667, 0.6667, 0.481], ["N", 0.3333, 1.0, 0.481], ["N", 0.1667, 0.1667, 0.481], ["N", 0.3333, 0.5, 0.481], ["N", 0.5, 0.8333, 0.481], ["N", 0.5, 0.3333, 0.481], ["N", 0.6667, 0.6667, 0.481], ["N", 0.8333, 1.0, 0.481], ["N", 0.6667, 0.1667, 0.481], ["N", 0.8333, 0.5, 0.481], ["N", 0.0, 0.8333, 0.481], ["N", 1.0, 0.3333, 0.481], ["Ga", 0.1667, 0.6667, 0.4386], ["Ga", 0.3333, 1.0, 0.4386], ["Ga", 0.1667, 0.1667, 0.4386], ["Ga", 0.3333, 0.5, 0.4386], ["Ga", 0.5, 0.8333, 0.4386], ["Ga", 0.5, 0.3333, 0.4386], ["Ga", 0.6667, 0.6667, 0.4386], ["Ga", 0.8333, 1.0, 0.4386], ["Ga", 0.6667, 0.1667, 0.4386], ["Ga", 0.8333, 0.5, 0.4386], ["Ga", 0.0, 0.8333, 0.4386], ["Ga", 1.0, 0.3333, 0.4386], ["N", 0.0, 0.5, 0.4248], ["N", 0.1667, 0.8333, 0.4248], ["N", 0.0, 0.0, 0.4248], ["N", 0.1667, 0.3333, 0.4248], ["N", 0.3333, 0.6667, 0.4248], ["N", 0.3333, 0.1667, 0.4248], ["N", 0.5, 0.5, 0.4248], ["N", 0.6667, 0.8333, 0.4248], ["N", 0.5, 0.0, 0.4248], ["N", 0.6667, 0.3333, 0.4248], ["N", 0.8333, 0.6667, 0.4248], ["N", 0.8333, 0.1667, 0.4248], ["Ga", 0.0, 0.5, 0.3824], ["Ga", 0.1667, 0.8333, 0.3824], ["Ga", 0.0, 0.0, 0.3824], ["Ga", 0.1667, 0.3333, 0.3824], ["Ga", 0.3333, 0.6667, 0.3824], ["Ga", 0.3333, 0.1667, 0.3824], ["Ga", 0.5, 0.5, 0.3824], ["Ga", 0.6667, 0.8333, 0.3824], ["Ga", 0.5, 0.0, 0.3824], ["Ga", 0.6667, 0.3333, 0.3824], ["Ga", 0.8333, 0.6667, 0.3824], ["Ga", 0.8333, 0.1667, 0.3824], ["N", 0.1667, 0.6667, 0.3686], ["N", 0.3333, 1.0, 0.3686], ["N", 0.1667, 0.1667, 0.3686], ["N", 0.3333, 0.5, 0.3686], ["N", 0.5, 0.8333, 0.3686], ["N", 0.5, 0.3333, 0.3686], ["N", 0.6667, 0.6667, 0.3686], ["N", 0.8333, 1.0, 0.3686], ["N", 0.6667, 0.1667, 0.3686], ["N", 0.8333, 0.5, 0.3686], ["N", 0.0, 0.8333, 0.3686], ["N", 1.0, 0.3333, 0.3686], ["H", 0.3333, 1.0, 0.3465], ["H", 0.1667, 0.1667, 0.3465], ["H", 0.3333, 0.5, 0.3465], ["H", 0.5, 0.8333, 0.3465], ["H", 0.6667, 0.6667, 0.3465], ["H", 0.6667, 0.1667, 0.3465], ["H", 0.8333, 0.5, 0.3465], ["H", 0.0, 0.8333, 0.3465], ["H", 1.0, 0.3333, 0.3465], ["Ga", 0.9954, 0.4946, 1.0], ["Ga", 0.1724, 0.8356, 0.0005], ["Ga", 0.0019, 0.0018, 0.0043], ["Ga", 0.1647, 0.3339, 0.0025], ["Ga", 0.3327, 0.6606, 0.9957], ["Ga", 0.3319, 0.1709, 0.9995], ["Ga", 0.504, 0.502, 0.9993], ["Ga", 0.6657, 0.8305, 0.0033], ["Ga", 0.4989, 0.9962, 0.0013], ["Ga", 0.663, 0.3321, 0.9993], ["Ga", 0.8397, 0.6696, 0.0027], ["Ga", 0.8311, 0.1647, 0.002], ["N", 0.1663, 0.6643, 0.0119], ["N", 0.3357, 0.0041, 0.0132], ["N", 0.168, 0.1686, 0.0158], ["N", 0.3363, 0.4999, 0.0133], ["N", 0.4958, 0.8274, 0.014], ["N", 0.4996, 0.334, 0.0134], ["N", 0.6706, 0.667, 0.0149], ["N", 0.8326, 0.9992, 0.0149], ["N", 0.6633, 0.1653, 0.0144], ["N", 0.8309, 0.4987, 0.0138], ["N", 0.0067, 0.8349, 0.0152], ["N", 0.9964, 0.3309, 0.0153], ["Ga", 0.1672, 0.666, 0.0553], ["Ga", 0.3337, 0.0011, 0.0562], ["Ga", 0.168, 0.1678, 0.0573], ["Ga", 0.3345, 0.501, 0.0558], ["Ga", 0.4982, 0.8317, 0.0563], ["Ga", 0.5002, 0.3336, 0.0559], ["Ga", 0.6666, 0.666, 0.057], ["Ga", 0.8331, 0.0003, 0.0573], ["Ga", 0.666, 0.1668, 0.0565], ["Ga", 0.8329, 0.4991, 0.0563], ["Ga", 0.0013, 0.8332, 0.0572], ["Ga", 0.9996, 0.3332, 0.057], ["N", 0.0, 0.5, 0.0701], ["N", 0.1667, 0.8333, 0.0701], ["N", 0.0, 0.0, 0.0701], ["N", 0.1667, 0.3333, 0.0701], ["N", 0.3333, 0.6667, 0.0701], ["N", 0.3333, 0.1667, 0.0701], ["N", 0.5, 0.5, 0.0701], ["N", 0.6667, 0.8333, 0.0701], ["N", 0.5, 0.0, 0.0701], ["N", 0.6667, 0.3333, 0.0701], ["N", 0.8333, 0.6667, 0.0701], ["N", 0.8333, 0.1667, 0.0701], ["Ga", 0.0, 0.5, 0.1124], ["Ga", 0.1667, 0.8333, 0.1124], ["Ga", 0.0, 0.0, 0.1124], ["Ga", 0.1667, 0.3333, 0.1124], ["Ga", 0.3333, 0.6667, 0.1124], ["Ga", 0.3333, 0.1667, 0.1124], ["Ga", 0.5, 0.5, 0.1124], ["Ga", 0.6667, 0.8333, 0.1124], ["Ga", 0.5, 0.0, 0.1124], ["Ga", 0.6667, 0.3333, 0.1124], ["Ga", 0.8333, 0.6667, 0.1124], ["Ga", 0.8333, 0.1667, 0.1124], ["N", 0.1667, 0.6667, 0.1263], ["N", 0.3333, 1.0, 0.1263], ["N", 0.1667, 0.1667, 0.1263], ["N", 0.3333, 0.5, 0.1263], ["N", 0.5, 0.8333, 0.1263], ["N", 0.5, 0.3333, 0.1263], ["N", 0.6667, 0.6667, 0.1263], ["N", 0.8333, 1.0, 0.1263], ["N", 0.6667, 0.1667, 0.1263], ["N", 0.8333, 0.5, 0.1263], ["N", 0.0, 0.8333, 0.1263], ["N", 1.0, 0.3333, 0.1263], ["Ga", 0.1667, 0.6667, 0.1686], ["Ga", 0.3333, 1.0, 0.1686], ["Ga", 0.1667, 0.1667, 0.1686], ["Ga", 0.3333, 0.5, 0.1686], ["Ga", 0.5, 0.8333, 0.1686], ["Ga", 0.5, 0.3333, 0.1686], ["Ga", 0.6667, 0.6667, 0.1686], ["Ga", 0.8333, 1.0, 0.1686], ["Ga", 0.6667, 0.1667, 0.1686], ["Ga", 0.8333, 0.5, 0.1686], ["Ga", 0.0, 0.8333, 0.1686], ["Ga", 1.0, 0.3333, 0.1686], ["N", 0.0, 0.5, 0.1825], ["N", 0.1667, 0.8333, 0.1825], ["N", 0.0, 0.0, 0.1825], ["N", 0.1667, 0.3333, 0.1825], ["N", 0.3333, 0.6667, 0.1825], ["N", 0.3333, 0.1667, 0.1825], ["N", 0.5, 0.5, 0.1825], ["N", 0.6667, 0.8333, 0.1825], ["N", 0.5, 0.0, 0.1825], ["N", 0.6667, 0.3333, 0.1825], ["N", 0.8333, 0.6667, 0.1825], ["N", 0.8333, 0.1667, 0.1825], ["Ga", 0.0, 0.5, 0.2248], ["Ga", 0.1667, 0.8333, 0.2248], ["Ga", 0.0, 0.0, 0.2248], ["Ga", 0.1667, 0.3333, 0.2248], ["Ga", 0.3333, 0.6667, 0.2248], ["Ga", 0.3333, 0.1667, 0.2248], ["Ga", 0.5, 0.5, 0.2248], ["Ga", 0.6667, 0.8333, 0.2248], ["Ga", 0.5, 0.0, 0.2248], ["Ga", 0.6667, 0.3333, 0.2248], ["Ga", 0.8333, 0.6667, 0.2248], ["Ga", 0.8333, 0.1667, 0.2248], ["N", 0.1667, 0.6667, 0.2387], ["N", 0.3333, 1.0, 0.2387], ["N", 0.1667, 0.1667, 0.2387], ["N", 0.3333, 0.5, 0.2387], ["N", 0.5, 0.8333, 0.2387], ["N", 0.5, 0.3333, 0.2387], ["N", 0.6667, 0.6667, 0.2387], ["N", 0.8333, 1.0, 0.2387], ["N", 0.6667, 0.1667, 0.2387], ["N", 0.8333, 0.5, 0.2387], ["N", 0.0, 0.8333, 0.2387], ["N", 1.0, 0.3333, 0.2387], ["H", 0.3333, 1.0, 0.2608], ["H", 0.1667, 0.1667, 0.2608], ["H", 0.3333, 0.5, 0.2608], ["H", 0.5, 0.8333, 0.2608], ["H", 0.6667, 0.6667, 0.2608], ["H", 0.6667, 0.1667, 0.2608], ["H", 0.8333, 0.5, 0.2608], ["H", 0.0, 0.8333, 0.2608], ["H", 1.0, 0.3333, 0.2608], ["O", 0.6759, 0.8391, 0.6488], ["La", 0.8934, 0.4333, 0.8678], ["O", 0.8448, 0.1752, 0.7432], ["Al", 0.0209, 0.3478, 0.6577], ["O", 0.318, 0.1905, 0.884], ["O", 0.3404, 0.4566, 0.9083], ["La", 0.6373, 0.6494, 0.8359], ["Al", 0.6532, 0.9754, 0.9479], ["O", 0.9519, 0.6515, 0.7184], ["Al", 0.8322, 0.8648, 0.6646], ["La", 0.1723, 0.5013, 0.7279], ["O", 0.8647, 0.7192, 0.9624], ["Al", 0.1327, 0.045, 0.8882], ["Al", 0.1192, 0.8073, 0.7141], ["O", 0.9582, 0.445, 0.9617], ["O", 0.6838, 0.8566, 0.7395], ["O", 0.7095, 0.8403, 0.8043], ["Al", 0.0226, 0.8626, 0.9482], ["La", 0.3379, 0.423, 0.7869], ["Al", 0.8567, 0.166, 0.7053], ["O", 0.3928, 0.8407, 0.8255], ["O", 0.6251, 0.3658, 0.883], ["O", 0.2073, 0.725, 0.6975], ["Al", 0.7013, 0.6907, 0.9489], ["O", 0.7053, 0.1789, 0.6972], ["Al", 0.3827, 0.0759, 0.8784], ["O", 0.9515, 0.707, 0.801], ["O", 0.0301, 0.0788, 0.7369], ["O", 0.3408, 0.7038, 0.6474], ["La", 0.129, 0.4537, 0.9277], ["O", 0.685, 0.3406, 0.649], ["Al", 0.8706, 0.7383, 0.8922], ["O", 0.4536, 0.403, 0.8376], ["Al", 0.4081, 0.4255, 0.7136], ["O", 0.7595, 0.0631, 0.8466], ["O", 0.463, 0.4476, 0.6471], ["O", 0.8408, 0.0073, 0.6933], ["O", 0.3346, 0.1196, 0.7392], ["O", 0.297, 0.2695, 0.6928], ["O", 0.1621, 0.8326, 0.6459], ["O", 0.0099, 0.3218, 0.6947], ["O", 0.0495, 0.3498, 0.8778], ["O", 0.1304, 0.3056, 0.9635], ["O", 0.7836, 0.1397, 0.9619], ["O", 0.6491, 0.9408, 0.9119], ["La", 0.3116, 0.7989, 0.7706], ["Al", 0.3472, 0.1503, 0.7761], ["Al", 0.4894, 0.0217, 0.8183], ["O", 0.8068, 0.7725, 0.6975], ["La", 0.4945, 0.339, 0.9233], ["O", 0.1671, 0.6419, 0.8626], ["La", 0.8686, 0.0973, 0.8867], ["O", 0.634, 0.0603, 0.7958], ["Al", 0.7551, 0.0192, 0.8105], ["O", 0.3879, 0.0297, 0.7904], ["O", 0.8698, 0.8017, 0.7567], ["O", 0.8484, 0.299, 0.9116], ["O", 0.0053, 0.89, 0.9114], ["O", 0.2072, 0.9305, 0.874], ["O", 0.7945, 0.5049, 0.7666], ["O", 0.2166, 0.1566, 0.7964], ["Al", 0.1537, 0.7565, 0.8856], ["Al", 0.2067, 0.1402, 0.7217], ["O", 0.2771, 0.7757, 0.9129], ["O", 0.0561, 0.0778, 0.8581], ["Al", 0.5618, 0.3335, 0.847], ["O", 0.228, 0.5254, 0.818], ["O", 0.3948, 0.57, 0.7027], ["O", 0.5582, 0.5339, 0.9607], ["O", 0.9996, 0.98, 0.6469], ["Al", 0.3105, 0.674, 0.8412], ["O", 0.8316, 0.7002, 0.6472], ["La", 0.0176, 0.9494, 0.8133], ["O", 0.4655, 0.9183, 0.7313], ["La", 0.2432, 0.3437, 0.8634], ["O", 0.1597, 0.325, 0.6444], ["O", 0.7188, 0.4631, 0.8303], ["O", 0.9217, 0.084, 0.7953], ["La", 0.5991, 0.129, 0.7463], ["O", 0.4245, 0.0664, 0.9145], ["O", 0.3181, 0.6319, 0.9569], ["Al", 0.9807, 0.1725, 0.7626], ["O", 0.046, 0.5194, 0.6484], ["O", 0.6709, 0.8299, 0.9621], ["O", 0.5791, 0.4615, 0.723], ["O", 0.4922, 0.1378, 0.8467], ["O", 0.3141, 0.1953, 0.9601], ["Al", 0.1501, 0.1718, 0.949], ["O", 0.1354, 0.8352, 0.7516], ["Al", 0.9584, 0.6897, 0.7591], ["Al", 0.1893, 0.6944, 0.6601], ["La", 0.4643, 0.7007, 0.9097], ["O", 0.5984, 0.5921, 0.7795], ["O", 0.6604, 0.3182, 0.9592], ["O", 0.1816, 0.8684, 0.9589], ["La", 0.7667, 0.5496, 0.6858], ["O", 0.8446, 0.7812, 0.8579], ["O", 0.0891, 0.3467, 0.7738], ["O", 0.8516, 0.2166, 0.6454], ["Al", 0.6815, 0.186, 0.6599], ["O", 0.1434, 0.9668, 0.6972], ["O", 0.0781, 0.5876, 0.7687], ["O", 0.9328, 0.4335, 0.8164], ["O", 0.9696, 0.6511, 0.8937], ["O", 0.3412, 0.6104, 0.7618], ["O", 0.7093, 0.6803, 0.9116], ["Al", 0.8028, 0.3038, 0.9468], ["O", 0.105, 0.1595, 0.913], ["O", 0.281, 0.3378, 0.741], ["O", 0.5421, 0.0292, 0.648], ["O", 0.488, 0.9541, 0.9609], ["O", 0.4393, 0.6536, 0.8602], ["O", 0.5066, 0.3119, 0.778], ["Al", 0.856, 0.9057, 0.7247], ["Al", 0.6223, 0.4653, 0.7603], ["Al", 0.1525, 0.9804, 0.6595], ["O", 0.2845, 0.1407, 0.644], ["Al", 0.7016, 0.7697, 0.7691], ["O", 0.025, 0.0081, 0.9644], ["Al", 0.3432, 0.9193, 0.9369], ["Al", 0.0774, 0.4721, 0.7951], ["La", 0.5248, 0.808, 0.6934], ["Al", 0.8494, 0.5233, 0.8036], ["Al", 0.3044, 0.3046, 0.6565]]}, "structure_after_r2scan": {"lattice_angstrom": [[9.567, 5.524, 0.0], [-9.567, 5.524, 0.0], [0.0, 0.0, 46.204]], "sites_fractional": [["Ga", 0.0024, 0.5041, 0.6066], ["Ga", 0.1653, 0.8327, 0.6046], ["Ga", 0.9991, 0.0006, 0.6063], ["Ga", 0.1678, 0.3352, 0.6037], ["Ga", 0.3383, 0.6714, 0.6082], ["Ga", 0.3323, 0.1621, 0.6048], ["Ga", 0.4971, 0.4957, 0.609], ["Ga", 0.6629, 0.8309, 0.6091], ["Ga", 0.5037, 0.0007, 0.6089], ["Ga", 0.6675, 0.3364, 0.6086], ["Ga", 0.8315, 0.6709, 0.6082], ["Ga", 0.8322, 0.1684, 0.6055], ["N", 0.1684, 0.6675, 0.5929], ["N", 0.3356, 0.9974, 0.5931], ["N", 0.1653, 0.1663, 0.5919], ["N", 0.3349, 0.5038, 0.5934], ["N", 0.5025, 0.8359, 0.5935], ["N", 0.5, 0.3306, 0.5933], ["N", 0.6614, 0.6635, 0.5939], ["N", 0.8322, 0.0003, 0.594], ["N", 0.6672, 0.1702, 0.5929], ["N", 0.8353, 0.5041, 0.5945], ["N", 0.9995, 0.8346, 0.5924], ["N", 0.0006, 0.3368, 0.5927], ["Ga", 0.1674, 0.6665, 0.5509], ["Ga", 0.3347, 0.9997, 0.5509], ["Ga", 0.1661, 0.166, 0.5502], ["Ga", 0.335, 0.5018, 0.5512], ["Ga", 0.5008, 0.8341, 0.5517], ["Ga", 0.5009, 0.3338, 0.5513], ["Ga", 0.6655, 0.6662, 0.5519], ["Ga", 0.8325, 0.9993, 0.5514], ["Ga", 0.6659, 0.1672, 0.5513], ["Ga", 0.8332, 0.5006, 0.5518], ["Ga", 0.9993, 0.833, 0.5507], ["Ga", 0.9997, 0.3339, 0.5505], ["N", 0.0, 0.5, 0.5372], ["N", 0.1667, 0.8333, 0.5372], ["N", 0.0, 0.0, 0.5372], ["N", 0.1667, 0.3333, 0.5372], ["N", 0.3333, 0.6667, 0.5372], ["N", 0.3333, 0.1667, 0.5372], ["N", 0.5, 0.5, 0.5372], ["N", 0.6667, 0.8333, 0.5372], ["N", 0.5, 0.0, 0.5372], ["N", 0.6667, 0.3333, 0.5372], ["N", 0.8333, 0.6667, 0.5372], ["N", 0.8333, 0.1667, 0.5372], ["Ga", 0.0, 0.5, 0.4948], ["Ga", 0.1667, 0.8333, 0.4948], ["Ga", 0.0, 0.0, 0.4948], ["Ga", 0.1667, 0.3333, 0.4948], ["Ga", 0.3333, 0.6667, 0.4948], ["Ga", 0.3333, 0.1667, 0.4948], ["Ga", 0.5, 0.5, 0.4948], ["Ga", 0.6667, 0.8333, 0.4948], ["Ga", 0.5, 0.0, 0.4948], ["Ga", 0.6667, 0.3333, 0.4948], ["Ga", 0.8333, 0.6667, 0.4948], ["Ga", 0.8333, 0.1667, 0.4948], ["N", 0.1667, 0.6667, 0.481], ["N", 0.3333, 1.0, 0.481], ["N", 0.1667, 0.1667, 0.481], ["N", 0.3333, 0.5, 0.481], ["N", 0.5, 0.8333, 0.481], ["N", 0.5, 0.3333, 0.481], ["N", 0.6667, 0.6667, 0.481], ["N", 0.8333, 1.0, 0.481], ["N", 0.6667, 0.1667, 0.481], ["N", 0.8333, 0.5, 0.481], ["N", 0.0, 0.8333, 0.481], ["N", 1.0, 0.3333, 0.481], ["Ga", 0.1667, 0.6667, 0.4386], ["Ga", 0.3333, 1.0, 0.4386], ["Ga", 0.1667, 0.1667, 0.4386], ["Ga", 0.3333, 0.5, 0.4386], ["Ga", 0.5, 0.8333, 0.4386], ["Ga", 0.5, 0.3333, 0.4386], ["Ga", 0.6667, 0.6667, 0.4386], ["Ga", 0.8333, 1.0, 0.4386], ["Ga", 0.6667, 0.1667, 0.4386], ["Ga", 0.8333, 0.5, 0.4386], ["Ga", 0.0, 0.8333, 0.4386], ["Ga", 1.0, 0.3333, 0.4386], ["N", 0.0, 0.5, 0.4248], ["N", 0.1667, 0.8333, 0.4248], ["N", 0.0, 0.0, 0.4248], ["N", 0.1667, 0.3333, 0.4248], ["N", 0.3333, 0.6667, 0.4248], ["N", 0.3333, 0.1667, 0.4248], ["N", 0.5, 0.5, 0.4248], ["N", 0.6667, 0.8333, 0.4248], ["N", 0.5, 0.0, 0.4248], ["N", 0.6667, 0.3333, 0.4248], ["N", 0.8333, 0.6667, 0.4248], ["N", 0.8333, 0.1667, 0.4248], ["Ga", 0.0, 0.5, 0.3824], ["Ga", 0.1667, 0.8333, 0.3824], ["Ga", 0.0, 0.0, 0.3824], ["Ga", 0.1667, 0.3333, 0.3824], ["Ga", 0.3333, 0.6667, 0.3824], ["Ga", 0.3333, 0.1667, 0.3824], ["Ga", 0.5, 0.5, 0.3824], ["Ga", 0.6667, 0.8333, 0.3824], ["Ga", 0.5, 0.0, 0.3824], ["Ga", 0.6667, 0.3333, 0.3824], ["Ga", 0.8333, 0.6667, 0.3824], ["Ga", 0.8333, 0.1667, 0.3824], ["N", 0.1667, 0.6667, 0.3686], ["N", 0.3333, 1.0, 0.3686], ["N", 0.1667, 0.1667, 0.3686], ["N", 0.3333, 0.5, 0.3686], ["N", 0.5, 0.8333, 0.3686], ["N", 0.5, 0.3333, 0.3686], ["N", 0.6667, 0.6667, 0.3686], ["N", 0.8333, 1.0, 0.3686], ["N", 0.6667, 0.1667, 0.3686], ["N", 0.8333, 0.5, 0.3686], ["N", 0.0, 0.8333, 0.3686], ["N", 1.0, 0.3333, 0.3686], ["H", 0.3333, 1.0, 0.3465], ["H", 0.1667, 0.1667, 0.3465], ["H", 0.3333, 0.5, 0.3465], ["H", 0.5, 0.8333, 0.3465], ["H", 0.6667, 0.6667, 0.3465], ["H", 0.6667, 0.1667, 0.3465], ["H", 0.8333, 0.5, 0.3465], ["H", 0.0, 0.8333, 0.3465], ["H", 1.0, 0.3333, 0.3465], ["Ga", 0.9941, 0.4934, 0.9994], ["Ga", 0.171, 0.8348, 0.9998], ["Ga", 0.0014, 0.0011, 0.0038], ["Ga", 0.1639, 0.3332, 0.0022], ["Ga", 0.332, 0.6602, 0.9952], ["Ga", 0.3311, 0.1704, 0.999], ["Ga", 0.5032, 0.5013, 0.999], ["Ga", 0.6649, 0.83, 0.003], ["Ga", 0.4979, 0.9955, 0.0007], ["Ga", 0.6618, 0.331, 0.9989], ["Ga", 0.8385, 0.669, 0.0023], ["Ga", 0.8305, 0.1641, 0.0015], ["N", 0.1652, 0.6638, 0.0116], ["N", 0.3347, 0.0031, 0.0129], ["N", 0.1674, 0.1678, 0.0157], ["N", 0.3357, 0.4994, 0.0131], ["N", 0.4954, 0.8272, 0.0139], ["N", 0.4988, 0.3334, 0.0133], ["N", 0.6701, 0.6667, 0.0149], ["N", 0.8323, 0.9988, 0.0148], ["N", 0.6626, 0.1644, 0.0142], ["N", 0.8302, 0.4984, 0.0136], ["N", 0.0058, 0.8343, 0.0149], ["N", 0.9956, 0.3302, 0.0152], ["Ga", 0.167, 0.666, 0.0549], ["Ga", 0.3336, 0.001, 0.0558], ["Ga", 0.1679, 0.1677, 0.057], ["Ga", 0.3344, 0.5009, 0.0555], ["Ga", 0.4981, 0.8317, 0.056], ["Ga", 0.4999, 0.3335, 0.0556], ["Ga", 0.6666, 0.666, 0.0568], ["Ga", 0.8331, 0.0004, 0.057], ["Ga", 0.6657, 0.1667, 0.0562], ["Ga", 0.8328, 0.4991, 0.056], ["Ga", 0.0013, 0.8331, 0.0569], ["Ga", 0.9994, 0.3331, 0.0568], ["N", 0.0, 0.5, 0.0701], ["N", 0.1667, 0.8333, 0.0701], ["N", 0.0, 0.0, 0.0701], ["N", 0.1667, 0.3333, 0.0701], ["N", 0.3333, 0.6667, 0.0701], ["N", 0.3333, 0.1667, 0.0701], ["N", 0.5, 0.5, 0.0701], ["N", 0.6667, 0.8333, 0.0701], ["N", 0.5, 0.0, 0.0701], ["N", 0.6667, 0.3333, 0.0701], ["N", 0.8333, 0.6667, 0.0701], ["N", 0.8333, 0.1667, 0.0701], ["Ga", 0.0, 0.5, 0.1124], ["Ga", 0.1667, 0.8333, 0.1124], ["Ga", 0.0, 0.0, 0.1124], ["Ga", 0.1667, 0.3333, 0.1124], ["Ga", 0.3333, 0.6667, 0.1124], ["Ga", 0.3333, 0.1667, 0.1124], ["Ga", 0.5, 0.5, 0.1124], ["Ga", 0.6667, 0.8333, 0.1124], ["Ga", 0.5, 0.0, 0.1124], ["Ga", 0.6667, 0.3333, 0.1124], ["Ga", 0.8333, 0.6667, 0.1124], ["Ga", 0.8333, 0.1667, 0.1124], ["N", 0.1667, 0.6667, 0.1263], ["N", 0.3333, 1.0, 0.1263], ["N", 0.1667, 0.1667, 0.1263], ["N", 0.3333, 0.5, 0.1263], ["N", 0.5, 0.8333, 0.1263], ["N", 0.5, 0.3333, 0.1263], ["N", 0.6667, 0.6667, 0.1263], ["N", 0.8333, 1.0, 0.1263], ["N", 0.6667, 0.1667, 0.1263], ["N", 0.8333, 0.5, 0.1263], ["N", 0.0, 0.8333, 0.1263], ["N", 1.0, 0.3333, 0.1263], ["Ga", 0.1667, 0.6667, 0.1686], ["Ga", 0.3333, 1.0, 0.1686], ["Ga", 0.1667, 0.1667, 0.1686], ["Ga", 0.3333, 0.5, 0.1686], ["Ga", 0.5, 0.8333, 0.1686], ["Ga", 0.5, 0.3333, 0.1686], ["Ga", 0.6667, 0.6667, 0.1686], ["Ga", 0.8333, 1.0, 0.1686], ["Ga", 0.6667, 0.1667, 0.1686], ["Ga", 0.8333, 0.5, 0.1686], ["Ga", 0.0, 0.8333, 0.1686], ["Ga", 1.0, 0.3333, 0.1686], ["N", 0.0, 0.5, 0.1825], ["N", 0.1667, 0.8333, 0.1825], ["N", 0.0, 0.0, 0.1825], ["N", 0.1667, 0.3333, 0.1825], ["N", 0.3333, 0.6667, 0.1825], ["N", 0.3333, 0.1667, 0.1825], ["N", 0.5, 0.5, 0.1825], ["N", 0.6667, 0.8333, 0.1825], ["N", 0.5, 0.0, 0.1825], ["N", 0.6667, 0.3333, 0.1825], ["N", 0.8333, 0.6667, 0.1825], ["N", 0.8333, 0.1667, 0.1825], ["Ga", 0.0, 0.5, 0.2248], ["Ga", 0.1667, 0.8333, 0.2248], ["Ga", 0.0, 0.0, 0.2248], ["Ga", 0.1667, 0.3333, 0.2248], ["Ga", 0.3333, 0.6667, 0.2248], ["Ga", 0.3333, 0.1667, 0.2248], ["Ga", 0.5, 0.5, 0.2248], ["Ga", 0.6667, 0.8333, 0.2248], ["Ga", 0.5, 0.0, 0.2248], ["Ga", 0.6667, 0.3333, 0.2248], ["Ga", 0.8333, 0.6667, 0.2248], ["Ga", 0.8333, 0.1667, 0.2248], ["N", 0.1667, 0.6667, 0.2387], ["N", 0.3333, 1.0, 0.2387], ["N", 0.1667, 0.1667, 0.2387], ["N", 0.3333, 0.5, 0.2387], ["N", 0.5, 0.8333, 0.2387], ["N", 0.5, 0.3333, 0.2387], ["N", 0.6667, 0.6667, 0.2387], ["N", 0.8333, 1.0, 0.2387], ["N", 0.6667, 0.1667, 0.2387], ["N", 0.8333, 0.5, 0.2387], ["N", 0.0, 0.8333, 0.2387], ["N", 1.0, 0.3333, 0.2387], ["H", 0.3333, 1.0, 0.2608], ["H", 0.1667, 0.1667, 0.2608], ["H", 0.3333, 0.5, 0.2608], ["H", 0.5, 0.8333, 0.2608], ["H", 0.6667, 0.6667, 0.2608], ["H", 0.6667, 0.1667, 0.2608], ["H", 0.8333, 0.5, 0.2608], ["H", 0.0, 0.8333, 0.2608], ["H", 1.0, 0.3333, 0.2608], ["O", 0.6717, 0.8341, 0.6485], ["La", 0.8881, 0.4343, 0.8676], ["O", 0.8334, 0.1625, 0.7433], ["Al", 0.0158, 0.3414, 0.6582], ["O", 0.3157, 0.1876, 0.8842], ["O", 0.34, 0.4536, 0.9086], ["La", 0.6296, 0.6434, 0.8348], ["Al", 0.6507, 0.9723, 0.9475], ["O", 0.9478, 0.6434, 0.7186], ["Al", 0.8275, 0.8606, 0.6647], ["La", 0.1611, 0.4924, 0.7282], ["O", 0.8626, 0.7174, 0.9619], ["Al", 0.1291, 0.0443, 0.8879], ["Al", 0.1144, 0.8009, 0.7145], ["O", 0.9543, 0.4407, 0.9614], ["O", 0.6712, 0.8399, 0.7376], ["O", 0.6823, 0.8254, 0.8024], ["Al", 0.0195, 0.8605, 0.9474], ["La", 0.3279, 0.4143, 0.7871], ["Al", 0.8471, 0.1566, 0.7056], ["O", 0.385, 0.834, 0.8258], ["O", 0.6207, 0.3636, 0.8824], ["O", 0.2028, 0.7193, 0.6975], ["Al", 0.699, 0.6893, 0.9486], ["O", 0.6988, 0.174, 0.6971], ["Al", 0.3782, 0.0715, 0.8783], ["O", 0.9438, 0.6992, 0.8007], ["O", 0.0202, 0.0687, 0.7367], ["O", 0.3368, 0.7011, 0.6471], ["La", 0.1263, 0.4502, 0.9272], ["O", 0.6829, 0.3383, 0.6486], ["Al", 0.8647, 0.7392, 0.8915], ["O", 0.447, 0.3965, 0.8367], ["Al", 0.3977, 0.4162, 0.714], ["O", 0.7455, 0.0444, 0.8461], ["O", 0.4559, 0.4402, 0.6465], ["O", 0.8317, 0.9991, 0.6931], ["O", 0.3278, 0.1109, 0.7391], ["O", 0.2903, 0.2599, 0.6929], ["O", 0.1573, 0.8269, 0.6458], ["O", 0.0002, 0.3127, 0.6949], ["O", 0.0469, 0.3514, 0.8781], ["O", 0.1278, 0.3029, 0.9635], ["O", 0.7807, 0.1364, 0.9617], ["O", 0.6477, 0.9374, 0.9116], ["La", 0.3032, 0.7886, 0.7717], ["Al", 0.3387, 0.1407, 0.776], ["Al", 0.4802, 0.0151, 0.8185], ["O", 0.8092, 0.7687, 0.6971], ["La", 0.493, 0.3377, 0.9227], ["O", 0.1548, 0.6391, 0.8613], ["La", 0.8639, 0.0964, 0.8853], ["O", 0.6235, 0.0556, 0.7956], ["Al", 0.7393, 0.0052, 0.8097], ["O", 0.3719, 0.0178, 0.7914], ["O", 0.8578, 0.791, 0.7565], ["O", 0.8401, 0.294, 0.911], ["O", 0.9997, 0.8896, 0.9108], ["O", 0.2014, 0.9284, 0.8739], ["O", 0.7874, 0.496, 0.7662], ["O", 0.2079, 0.1514, 0.7951], ["Al", 0.1473, 0.754, 0.885], ["Al", 0.199, 0.1323, 0.7223], ["O", 0.2714, 0.7706, 0.9119], ["O", 0.0534, 0.0778, 0.8579], ["Al", 0.5556, 0.3284, 0.8466], ["O", 0.2187, 0.5187, 0.8177], ["O", 0.3825, 0.5581, 0.7021], ["O", 0.558, 0.5323, 0.9606], ["O", 0.9951, 0.9743, 0.6468], ["Al", 0.2998, 0.6668, 0.841], ["O", 0.825, 0.6935, 0.6468], ["La", 0.0157, 0.9439, 0.8132], ["O", 0.4564, 0.9109, 0.732], ["La", 0.2407, 0.3432, 0.8636], ["O", 0.1544, 0.319, 0.6445], ["O", 0.712, 0.4586, 0.8299], ["O", 0.906, 0.0658, 0.7946], ["La", 0.5876, 0.125, 0.7463], ["O", 0.422, 0.061, 0.9141], ["O", 0.3159, 0.6319, 0.9566], ["Al", 0.9696, 0.1605, 0.7627], ["O", 0.0449, 0.5141, 0.6481], ["O", 0.6702, 0.8287, 0.962], ["O", 0.5696, 0.4518, 0.723], ["O", 0.4868, 0.134, 0.8466], ["O", 0.3119, 0.1935, 0.9598], ["Al", 0.1481, 0.1702, 0.9486], ["O", 0.1276, 0.8284, 0.7519], ["Al", 0.9506, 0.6827, 0.7592], ["Al", 0.1851, 0.6895, 0.6603], ["La", 0.4637, 0.698, 0.9085], ["O", 0.5882, 0.5789, 0.7789], ["O", 0.6574, 0.3148, 0.9591], ["O", 0.1783, 0.8648, 0.9582], ["La", 0.7609, 0.5447, 0.6863], ["O", 0.838, 0.7803, 0.8571], ["O", 0.0766, 0.3352, 0.7739], ["O", 0.8471, 0.2131, 0.6451], ["Al", 0.6772, 0.1829, 0.6599], ["O", 0.1376, 0.9589, 0.6975], ["O", 0.0697, 0.5785, 0.7687], ["O", 0.9225, 0.4239, 0.8163], ["O", 0.963, 0.6515, 0.8932], ["O", 0.3341, 0.6011, 0.7615], ["O", 0.7045, 0.6793, 0.9112], ["Al", 0.799, 0.2997, 0.9463], ["O", 0.1026, 0.1588, 0.9128], ["O", 0.2694, 0.3267, 0.741], ["O", 0.538, 0.0281, 0.6474], ["O", 0.4852, 0.9506, 0.9604], ["O", 0.4256, 0.6416, 0.86], ["O", 0.5032, 0.2975, 0.7773], ["Al", 0.8488, 0.8972, 0.7246], ["Al", 0.6144, 0.4539, 0.7602], ["Al", 0.1477, 0.9744, 0.6599], ["O", 0.2786, 0.1344, 0.6439], ["Al", 0.6871, 0.7565, 0.7679], ["O", 0.0242, 0.006, 0.9641], ["Al", 0.3399, 0.9136, 0.9362], ["Al", 0.0671, 0.4622, 0.7951], ["La", 0.514, 0.7999, 0.6944], ["Al", 0.8417, 0.5157, 0.8032], ["Al", 0.299, 0.2983, 0.6569]]}, "definitions": "The barrier for holes is the channel's valence edge less the insulator's, and that for electrons is the insulator's conduction edge less the channel's. By our own rule, the glass's valence edge passes over one filled level for every 20 anions, which in oxides usually puts it 0.2 to 0.7 eV under the highest, and with nitrogen can put it further. Its conduction edge passes over up to as many empty levels that are spread over fewer than ten atoms.", "run_times": ["r²SCAN and HSE06 on the channel's crystal (4 atoms): 11 s on 16 vCPUs (Intel Xeon).", "melt, quench and vibrations of the glass with PET-MAD, 6 runs (110 atoms): 1,191 to 2,491 s each on 4 vCPUs (AMD EPYC, Intel Xeon).", "r²SCAN relaxation of the glass in the DFT code, 6 runs (110 atoms): 117 to 290 s each on 16 vCPUs (AMD EPYC).", "levels of the glass in the DFT code, once with HSE06 and twice with dielectric-dependent PBE0, 6 runs (110 atoms): 220 to 383 s each on 16 vCPUs (AMD EPYC, Intel Xeon).", "melt and quench of the insulator on the channel with PET-MAD, 10 runs (292 atoms): 901 to 1,461 s each on 16 vCPUs (AMD EPYC, Intel Xeon).", "r²SCAN relaxation of the stack in the DFT code, 10 runs (382 atoms): 425 to 1,135 s each on 16 vCPUs (AMD EPYC, Intel Xeon)."]}